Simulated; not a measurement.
{"material": "amorphous SiO₂/largely crystalline HfO₂ with an oxide layer of 75% Ho and 25% U", "family": "dipole layers between amorphous silica and largely crystalline hafnia", "design": {"dopant": "U", "codopant": "Ho", "share": 75}, "added_cations_1e14_per_cm2": {"Ho": 5.44, "U": 1.81}, "method": "Learned potentials made this structure. NEP89 quenched the two films, and PET-MAD relaxed them, and then, with every mass set to 25 u, melted the middle of the stack at 5000 K, held it at 3200 K for 4.5 ps, cooled it to 1400 K in 9 ps and then to 100 K, and relaxed it. r²SCAN in our DFT code at 500 eV (PAW, Γ point, dipole correction) then relaxed it for up to 12 steps, towards 0.12 eV/Å. Atoms tagged 0 stayed where the potentials put them, and those tagged 2 moved as one body. The undoped stacks' and crystalline oxides' values were calculated beforehand in our DFT code, with the same PAW files. A threshold shift is the vacuum step of a blank, which is the same stack with a layer of HfO₂, less this stack's. The learned potential is poor for open 4f shells, so it melted Y in place of Ho, and only the DFT relaxation tells the two apart. There Ho is trivalent, with its 4f electrons held in the core, so their levels are left out of the gap.", "check_against_measurements": "This method missed its check: for six elements, differences between mean shifts were 0.32 V off, where 0.25 was allowed and predicting no change gives 0.44. That supports a large change's direction, and not its size. The other quantities are unchecked. No measured shift was compared for Ho. No measured shift was compared for U.", "limits": "There is no silicon channel, gate metal or fixed charge, and the layer was put at the interface by hand. The potentials have no explicit long-range electrostatics. PET-MAD's energies favour large dipoles more than r²SCAN's do, so it probably exaggerates differences between layers. The slab's free faces can set its gap. The melt's height is fixed by an assumed volume for each oxide, which the added thickness mostly repeats.", "note": "This is one small glass. Its step scatters from glass to glass by 0.6 to 1.2 V, depending on the layer, so only the mean of many is a prediction. A state's shares are as our DFT code divides it among the atoms, and another division would give other shares.", "caution": "Some of these results are doubtful; see the notes after them.", "zero_of_the_shifts": "The blank only adds HfO₂ to HfO₂, which should shift nothing, yet its vacuum step lies 0.26 ± 0.05 V from that of the stack with no layer, for an unknown cause. So the zero of these shifts is unsure by about that much, and those from the blank were mostly more negative than the measured ones. This layer's mean shift is negative from the blank and positive from the stack with no layer, so the calculation doesn't show which way it moves a threshold.", "threshold_shift_of_all_cells_V": {"mean": -0.225, "standard_error": 0.073, "cells": 126, "mean_from_the_stack_with_no_layer": 0.042}, "r2SCAN": {"vacuum_step_hafnia_less_silica_eV": 0.402, "slab_gap_eV": 0.691, "highest_filled_state_shares": {"O": 0.95, "Si": 0.0, "Hf": 0.05, "Ho": 0.0, "U": 0.0}, "lowest_empty_state_shares": {"O": 0.09, "Si": 0.0, "Hf": 0.0, "Ho": 0.0, "U": 0.91}, "threshold_shift_V": -2.082, "largest_force_left_eV_per_angstrom": 0.105, "dopants": {"Ho": {"effective_coordination_number": 4.84, "oxygen_bond_angstrom": 2.219, "share_of_its_oxygens_on_Si": 0.39, "share_of_its_oxygens_on_Hf": 0.57}, "U": {"effective_coordination_number": 5.37, "oxygen_bond_angstrom": 2.062, "share_of_its_oxygens_on_Si": 0.42, "share_of_its_oxygens_on_Hf": 0.5}}, "Si_O_Si_bridges": 40, "oxygens_on_one_Si": 16, "O_O_bonds": 0}, "structure_from_the_learned_potentials": {"cell_angstrom": [10.5, 10.5, 30.0], "elements": "O O Si O O Si O Si Si O O O Si O O O O O O O O O O Si O O O O O Si Si O Si Si O O O O Si O O O O Si Si O Si Si Si O O Si Si O Si O O O Si O O O Si O Si O O Si O O O Si O O Hf O O O Hf O Hf O O O O O O Hf O O Hf O O O O O Hf O Hf O Hf O Hf O Hf Hf O Hf Hf Hf O Hf O O Hf O O Hf O Hf O Hf O O O O O O O O Hf Hf O Hf O O O O Hf O Hf O O O O Ho O O Ho Ho O O O O O O O Ho O Ho O U O Ho O U O", "tags": "10111001000001111011110001100110010111100010001010000010110100100001101012122121121112211211112112221122221222212121212211221221111211122221121211111111111111111111111", "positions_angstrom": [[4.303, 6.346, 14.307], [4.267, 9.809, 8.962], [3.496, 1.209, 11.768], [10.426, 0.912, 12.75], [6.93, 0.168, 13.564], [1.011, 0.326, 6.914], [6.202, 9.382, 7.041], [6.441, 0.088, 12.014], [4.406, 6.244, 7.383], [1.91, 1.123, 5.813], [3.037, 5.492, 7.774], [6.726, 3.792, 5.353], [10.164, 8.204, 6.802], [0.98, 6.376, 10.246], [2.025, 7.602, 12.516], [6.999, 5.708, 14.104], [9.734, 5.231, 13.732], [7.624, 4.59, 7.772], [2.635, 8.239, 10.096], [6.118, 7.4, 15.878], [4.82, 0.243, 11.794], [2.423, 0.402, 10.657], [8.337, 10.475, 8.032], [10.288, 6.881, 9.343], [7.386, 8.302, 9.08], [1.866, 3.841, 9.487], [7.095, 9.182, 11.465], [5.408, 3.419, 7.635], [9.9, 5.67, 8.337], [2.244, 6.928, 11.059], [7.895, 10.182, 18.537], [10.489, 1.35, 7.62], [3.357, 1.663, 6.34], [2.434, 3.899, 11.027], [8.288, 2.269, 6.7], [1.186, 3.343, 11.877], [3.013, 5.46, 11.256], [8.157, 2.547, 14.449], [8.297, 8.729, 10.419], [9.252, 4.658, 5.85], [2.946, 2.609, 7.62], [0.332, 9.541, 6.188], [2.875, 1.274, 13.22], [2.288, 4.052, 7.949], [7.985, 3.82, 6.381], [8.599, 2.178, 9.336], [7.703, 2.681, 10.638], [4.647, 9.438, 7.42], [2.749, 9.754, 9.493], [0.233, 6.815, 6.166], [1.908, 10.267, 8.139], [6.268, 4.406, 8.624], [8.918, 1.454, 7.938], [4.84, 5.424, 6.017], [0.055, 5.272, 15.213], [10.433, 8.205, 8.416], [10.26, 3.426, 18.139], [6.638, 3.789, 10.075], [7.622, 9.087, 7.695], [9.164, 7.32, 10.494], [4.16, 0.255, 6.567], [5.475, 5.844, 8.592], [8.497, 6.218, 14.351], [4.175, 7.852, 7.173], [10.364, 5.351, 6.805], [8.543, 8.26, 6.642], [1.026, 4.237, 6.948], [5.711, 6.042, 15.092], [5.648, 4.793, 16.109], [4.233, 2.712, 5.423], [6.946, 1.37, 11.154], [5.255, 3.833, 6.038], [8.359, 2.832, 19.875], [6.66, 0.766, 24.586], [3.269, 2.287, 20.605], [6.663, 4.266, 24.596], [1.409, 0.764, 24.587], [1.068, 9.257, 18.564], [2.705, 9.506, 24.218], [9.72, 8.189, 17.143], [6.289, 5.923, 20.169], [9.43, 2.514, 22.827], [5.581, 7.629, 20.948], [3.486, 2.767, 16.475], [0.957, 6.361, 18.785], [9.102, 7.766, 24.639], [6.708, 6.012, 22.635], [1.568, 5.743, 20.634], [5.299, 0.574, 15.881], [6.705, 9.516, 22.629], [9.658, 7.495, 18.978], [0.173, 0.695, 20.919], [4.478, 8.861, 18.283], [5.131, 1.168, 21.105], [6.709, 2.522, 22.633], [8.172, 6.079, 19.217], [10.297, 2.532, 20.018], [1.457, 6.01, 22.635], [2.707, 2.51, 24.22], [6.661, 7.767, 24.588], [5.274, 9.052, 16.506], [5.654, 4.236, 21.073], [7.956, 9.512, 24.213], [4.177, 9.508, 22.827], [0.043, 0.764, 23.113], [7.958, 2.512, 24.217], [1.75, 2.323, 19.217], [7.957, 6.013, 24.22], [2.706, 6.008, 24.222], [0.042, 7.763, 23.114], [3.85, 7.76, 24.645], [3.041, 6.988, 18.371], [3.855, 4.258, 24.647], [6.785, 0.527, 19.371], [5.291, 7.76, 23.117], [0.132, 7.758, 20.916], [4.18, 6.01, 22.834], [6.43, 2.502, 20.167], [1.409, 7.76, 24.59], [0.046, 4.263, 23.117], [0.129, 4.292, 20.964], [1.391, 9.507, 20.482], [9.102, 0.76, 24.638], [9.428, 9.514, 22.821], [3.237, 7.664, 16.504], [3.85, 0.755, 24.64], [1.46, 2.52, 22.633], [0.553, 3.777, 15.503], [4.776, 6.036, 18.768], [2.722, 7.63, 20.258], [4.6, 4.09, 17.67], [5.296, 4.262, 23.121], [1.355, 1.142, 16.537], [1.611, 3.043, 17.294], [2.979, 0.174, 20.447], [4.182, 2.512, 22.833], [1.455, 9.511, 22.631], [9.105, 4.261, 24.64], [5.291, 0.76, 23.115], [7.122, 9.807, 17.093], [0.084, 9.97, 16.912], [1.412, 4.263, 24.595], [9.268, 0.461, 18.112], [9.43, 6.013, 22.831], [2.746, 4.889, 17.738], [0.043, 1.324, 10.763], [1.243, 6.317, 15.166], [8.914, 3.053, 11.592], [5.029, 9.62, 20.239], [10.09, 2.938, 13.457], [7.401, 2.315, 16.98], [8.818, 7.701, 13.958], [1.213, 9.201, 14.969], [2.872, 4.305, 20.719], [9.281, 0.068, 15.333], [6.414, 4.119, 18.747], [4.524, 2.551, 19.097], [3.179, 0.918, 15.266], [3.63, 2.742, 11.158], [8.3, 4.242, 17.765], [9.41, 9.914, 10.593], [2.691, 7.718, 14.571], [9.098, 5.699, 15.932], [9.92, 9.491, 13.613], [4.0, 9.266, 14.747], [7.356, 1.104, 15.49], [8.248, 8.879, 19.407]]}, "structure_after_r2SCAN": {"cell_angstrom": [10.5, 10.5, 30.0], "elements": "O O Si O O Si O Si Si O O O Si O O O O O O O O O O Si O O O O O Si Si O Si Si O O O O Si O O O O Si Si O Si Si Si O O Si Si O Si O O O Si O O O Si O Si O O Si O O O Si O O Hf O O O Hf O Hf O O O O O O Hf O O Hf O O O O O Hf O Hf O Hf O Hf O Hf Hf O Hf Hf Hf O Hf O O Hf O O Hf O Hf O Hf O O O O O O O O Hf Hf O Hf O O O O Hf O Hf O O O O Ho O O Ho Ho O O O O O O O Ho O Ho O U O Ho O U O", "tags": "10111001000001111011110001100110010111100010001010000010110100100001101012122121121112211211112112221122221222212121212211221221111211122221121211111111111111111111111", "positions_angstrom": [[4.203, 6.501, 14.157], [4.267, 9.809, 8.962], [3.461, 1.231, 11.744], [10.412, 0.953, 12.754], [6.869, 0.214, 13.525], [1.011, 0.326, 6.914], [6.202, 9.382, 7.041], [6.395, 0.099, 11.983], [4.406, 6.244, 7.383], [1.91, 1.123, 5.813], [3.037, 5.492, 7.774], [6.726, 3.792, 5.353], [10.164, 8.204, 6.802], [0.989, 6.378, 10.222], [1.943, 7.632, 12.481], [6.878, 5.788, 14.034], [9.626, 5.269, 13.672], [7.624, 4.59, 7.772], [2.639, 8.245, 10.09], [6.007, 7.53, 15.776], [4.777, 0.26, 11.752], [2.393, 0.414, 10.64], [8.337, 10.475, 8.032], [10.288, 6.881, 9.343], [7.386, 8.302, 9.08], [1.855, 3.85, 9.478], [7.042, 9.189, 11.436], [5.408, 3.419, 7.635], [9.9, 5.67, 8.337], [2.238, 6.934, 11.052], [7.759, 10.305, 18.483], [10.489, 1.35, 7.62], [3.357, 1.663, 6.34], [2.405, 3.907, 11.023], [8.288, 2.269, 6.7], [1.151, 3.353, 11.86], [2.99, 5.463, 11.265], [8.116, 2.598, 14.387], [8.277, 8.723, 10.437], [9.252, 4.658, 5.85], [2.946, 2.609, 7.62], [0.332, 9.541, 6.188], [2.837, 1.326, 13.189], [2.288, 4.052, 7.949], [7.985, 3.82, 6.381], [8.599, 2.178, 9.336], [7.692, 2.673, 10.633], [4.647, 9.438, 7.42], [2.746, 9.76, 9.494], [0.233, 6.815, 6.166], [1.908, 10.267, 8.139], [6.268, 4.406, 8.624], [8.918, 1.454, 7.938], [4.84, 5.424, 6.017], [-0.067, 5.337, 15.159], [10.433, 8.205, 8.416], [10.145, 3.515, 18.072], [6.643, 3.797, 10.073], [7.622, 9.087, 7.695], [9.158, 7.318, 10.483], [4.16, 0.255, 6.567], [5.475, 5.844, 8.592], [8.389, 6.272, 14.279], [4.175, 7.852, 7.173], [10.364, 5.351, 6.805], [8.543, 8.26, 6.642], [1.026, 4.237, 6.948], [5.589, 6.172, 15.003], [5.425, 4.944, 16.013], [4.233, 2.712, 5.423], [6.911, 1.364, 11.101], [5.255, 3.833, 6.038], [8.219, 2.935, 19.745], [6.494, 0.865, 24.511], [3.133, 2.375, 20.56], [6.497, 4.365, 24.521], [1.243, 0.863, 24.512], [0.943, 9.375, 18.495], [2.538, 9.606, 24.143], [9.584, 8.306, 17.073], [6.148, 6.041, 20.137], [9.264, 2.613, 22.752], [5.423, 7.741, 20.858], [3.384, 2.866, 16.428], [0.813, 6.465, 18.711], [8.936, 7.865, 24.564], [6.542, 6.112, 22.559], [1.415, 5.819, 20.58], [5.227, 0.686, 15.808], [6.539, 9.615, 22.554], [9.522, 7.603, 18.924], [0.02, 0.781, 20.832], [4.324, 8.978, 18.206], [4.985, 1.276, 21.028], [6.543, 2.621, 22.557], [8.045, 6.19, 19.153], [10.158, 2.628, 19.966], [1.291, 6.109, 22.559], [2.541, 2.609, 24.145], [6.495, 7.866, 24.513], [5.166, 9.163, 16.462], [5.496, 4.346, 20.994], [7.79, 9.612, 24.138], [4.011, 9.608, 22.752], [-0.123, 0.863, 23.038], [7.791, 2.611, 24.142], [1.609, 2.401, 19.168], [7.791, 6.112, 24.144], [2.54, 6.107, 24.147], [-0.124, 7.862, 23.038], [3.684, 7.859, 24.57], [2.892, 7.073, 18.343], [3.689, 4.357, 24.571], [6.627, 0.639, 19.284], [5.125, 7.859, 23.042], [-0.035, 7.873, 20.829], [4.013, 6.109, 22.759], [6.286, 2.618, 20.118], [1.243, 7.859, 24.514], [-0.12, 4.362, 23.042], [-0.036, 4.393, 20.883], [1.25, 9.611, 20.434], [8.936, 0.859, 24.563], [9.262, 9.613, 22.746], [3.152, 7.666, 16.424], [3.684, 0.854, 24.565], [1.293, 2.619, 22.558], [0.457, 3.848, 15.434], [4.625, 6.126, 18.719], [2.575, 7.722, 20.201], [4.475, 4.209, 17.627], [5.13, 4.361, 23.046], [1.258, 1.223, 16.452], [1.495, 3.133, 17.272], [2.852, 0.251, 20.361], [4.016, 2.612, 22.758], [1.289, 9.61, 22.556], [8.939, 4.36, 24.565], [5.125, 0.859, 23.04], [7.009, 9.913, 17.025], [-0.033, 10.067, 16.88], [1.246, 4.362, 24.52], [9.113, 0.595, 18.003], [9.264, 6.112, 22.755], [2.589, 4.958, 17.702], [0.002, 1.352, 10.79], [1.118, 6.394, 15.124], [8.912, 3.015, 11.586], [4.884, 9.736, 20.177], [10.069, 2.966, 13.456], [7.246, 2.513, 16.827], [8.721, 7.739, 13.832], [1.067, 9.223, 14.903], [2.719, 4.397, 20.66], [9.168, 0.131, 15.254], [6.285, 4.231, 18.677], [4.381, 2.674, 19.048], [3.1, 1.062, 15.254], [3.608, 2.757, 11.126], [8.195, 4.356, 17.786], [9.385, 9.912, 10.646], [2.57, 7.795, 14.537], [8.975, 5.775, 15.864], [9.809, 9.542, 13.568], [3.836, 9.39, 14.758], [7.288, 1.185, 15.446], [8.13, 9.008, 19.345]]}, "notes_on_the_results": {"known_limit": "Where our DFT code holds a lanthanide's 4f shell in the core, it uses pslibrary's PAW files with an added f projector. That projector was set by agreement with VASP, so a repeat in VASP isn't wholly independent. "}, "run_times": ["melt and quench of 2 cells with the learned potential PET-MAD, 64 runs (167 atoms): 2,405 to 5,706 s each on 4 vCPUs (AMD EPYC, Intel Xeon).", "r²SCAN relaxation in our DFT code, 128 runs (167 atoms): 357 to 2,439 s each on 16 vCPUs (AMD EPYC, Intel Xeon).", "HSE06 single point in our DFT code, 4 runs (167 atoms): 671 to 1,507 s each on 16 vCPUs (AMD EPYC, Intel Xeon)."]}